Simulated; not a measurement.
{"formula": "Sc3Zr5", "space_group": "Pmm2", "property": "plasma frequency and Fermi velocity", "method": {"name": "r²SCAN", "program": "The DFT code and BoltzTraP2 26.3.1", "known_error": "In our tests on 28 metals, its plasma frequencies missed the measured ones by 13% in the median and were mostly too high, most of all in the magnets Fe and FeSn, at 1.7 and 2.6 times the measured."}, "notes": ["BoltzTraP2 interpolated the bands from 655 irreducible k-points. The sums over the Fermi surface are at 300 K, without spin–orbit coupling. The plasma frequency is Drude's, unscreened. All electrons are taken to have one mean free path λ, which isn't calculated. Correlations that make electrons heavier are left out.", "These are the figures of the magnetic order that is given, and can change much with that order.", "The remaining notes are on the crystal's structure and ground state.", "r²SCAN can give a metal moments that are too large, or that the real one lacks, and can choose the wrong order."], "structure": {"cell": {"a": 3.248, "b": 5.171, "c": 11.376}, "sites": [["Sc", "1a", 0, 0, 0], ["Sc", "1b", 0, 0.5, 0.1668], ["Sc", "1c", 0.5, 0, 0.2608], ["Zr", "1a", 0, 0, 0.5047], ["Zr", "1b", 0, 0.5, 0.6681], ["Zr", "1c", 0.5, 0, 0.7517], ["Zr", "1d", 0.5, 0.5, 0.4236], ["Zr", "1d", 0.5, 0.5, 0.914]], "relaxed_in": "r²SCAN", "starting_structure": "a calculated one from the Alexandria database"}, "values": {"plasma_frequency_eV": 2.14, "rms_fermi_velocity_1e5_m_per_s": 2.36, "resistivity_times_mean_free_path_1e-16_ohm_m2": 28.4, "lowest_plasma_frequency_eV": 1.55, "highest_plasma_frequency_eV": 2.8, "resistivity_times_mean_free_path_along_best_axis_1e-16_ohm_m2": 17.0, "resistivity_times_mean_free_path_along_worst_axis_1e-16_ohm_m2": 46.5}, "ground_state": {"method": "r²SCAN", "program": "dft", "energy_above_hull_meV_per_atom": 21, "magnetic_order": "antiferromagnetic"}, "notes_on_the_results": {"notes": ["The plasma frequency is 2.80 eV along a, 1.87 along c and 1.55 along b, with a root mean square of 2.14. On their own k-mesh, these sums have 0.75 states per eV and atom at the Fermi level.", "The resistivity times λ is 17.0 × 10⁻¹⁶ Ω m² along a, 39.0 along c and 46.5 along b, with a harmonic mean of 28.4."]}, "run_times": {"this_property": ["r²SCAN single point with band energies, 8 runs (16 atoms, 256 k-points, spin-polarised): from 76 s (bands at 48 k-points) to 2.9 min (bands at 320 k-points) on 16 vCPUs, summing to 19 min.", "BoltzTraP2, band interpolation and Boltzmann transport, 4 runs (16 atoms, 30 bands): from 5 s (48 irreducible k-points) to 9 s (655 irreducible k-points) on 4 vCPUs (AMD EPYC), summing to 26 s.", "Together these used 5.0 vCPU-hours."]}}